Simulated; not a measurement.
{"formula": "Zr4Cr4Si7", "space_group": "I4/mmm", "property": "magnetic ground state among collinear orders", "method": {"name": "r²SCAN", "program": "dft", "known_error": "On metals of V to Ni other than oxides and halides in our tests, it told rightly whether a magnet has a net moment or is an antiferromagnet in 82 of 96, made strong magnets' net moments 14% too large on average, and gave moments to 13 of 22 that have no magnetic order. Its competing phases and elements may have used one too. Put on one zero, their energies agreed within 0.13 meV per atom in nine of ten, but about one magnetic run in fifty ended in another state."}, "notes": ["The moments are spins alone, and a site's is that within a sphere whose radius is about 0.4 of its atom's shortest bond.", "r²SCAN puts the magnetic metals Cr, Fe and Co too low in energy beside many of their compounds, so one that has been made can seem unstable, most of all where that element is among its competing phases.", "r²SCAN can give a metal moments that are too large, or that the real one lacks, and can choose the wrong order."], "caution": "Some of these results are doubtful; see the notes after them.", "structure": {"cell": {"a": 13.378, "c": 5.129}, "sites": [["Zr", "8h", 0.3636, 0.3636, 0], ["Zr", "8i", 0.1944, 0, 0], ["Cr", "16k", 0.1479, 0.6479, 0.25], ["Si", "4e", 0, 0, 0.2494], ["Si", "8h", 0.2056, 0.2056, 0], ["Si", "8i", 0.4113, 0, 0], ["Si", "8j", 0.2115, 0.5, 0]], "relaxed_in": "r²SCAN", "starting_structure": "a calculated one from the Materials Cloud three-dimensional crystals database, as copied in the data set Massive Atomic Diversity"}, "values": {"magnetic_order": "antiferromagnetic", "kind_of_order_is_decided_in_this_method": true, "net_moment_μB_per_formula_unit": 0.0, "site_moments_μB": {"Cr": [2.01, -2.01]}, "list_of_orders": [{"order": "the ground state's order (spins opposed in all of the Cr–Cr pairs at 2.56 Å, none at 3.86 Å and none at 3.96 Å)", "energy_meV_per_magnetic_atom": -182}, {"order": "spins opposed in all of the Cr–Cr pairs at 2.56 Å, all at 3.86 Å and none at 3.96 Å", "energy_meV_per_magnetic_atom": -142}, {"order": "spins opposed in all of the Cr–Cr pairs at 2.56 Å, none at 3.86 Å and half at 3.96 Å", "energy_meV_per_magnetic_atom": -126}, {"order": "spins opposed in all of the Cr–Cr pairs at 2.56 Å, none at 3.86 Å and all at 3.96 Å", "energy_meV_per_magnetic_atom": -102}, {"order": "parallel spins (0.7 μB on Cr)", "energy_meV_per_magnetic_atom": 0}]}, "ground_state": {"method": "r²SCAN", "program": "dft", "energy_above_hull_meV_per_atom": 26}, "notes_on_the_results": {"notes": ["By their coarse meshes of k-points, the list's energies can be several meV off.", "Spins are opposed in all of the Cr–Cr pairs at 2.56 Å. The spins form alternating (001) layers, 2.6 Å apart.", "This is the lowest state found from 45 collinear starts. The list's distances and energies, per Cr, are from rougher runs with fewer k-points, on one structure close to the final one. With the two compared states relaxed and with the full k-points, this state lies 121 meV per Cr below parallel spins. The list leaves out further states, from −60 up."]}}